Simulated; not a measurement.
{"what": "the S 2p, Ga 2p and O 1s XPS lines at a defect", "defect": "a dangling bond on N, backed by three Ga", "passivant": "S in place of the N", "place": "1.0 Å into the GaN from interface 2, the N face, (000-1), of GaN under SiO₂", "stack": "SiO₂ on the polar faces of GaN", "series": ["XPS lines: one dangling bond's passivants (at H174, a dangling bond on N, backed by three Ga) in a stack of SiO₂ on the polar faces of GaN, by the passivant"], "model": "The clean cell has 266 atoms and is 11.5 × 11.5 Å in the plane. It repeats 12 Å of GaN and 13 Å of amorphous SiO₂, with no vacuum. In the plane the GaN has r²SCAN's lattice constant (a = 3.184 Å). The film is one small, fully bonded network of about 2.3 g/cm³, which stands in for the glass. Interface 1 has 12 Ga–O bonds to the film. Interface 2 has seven N–Si and four N–Ga bonds to the film, with four Ga atoms in the film beside it. Both faces' bonding was chosen by counting electrons, to fill every bond and to offset the crystal's polarisation. The cell has one threefold Ga atom and three threefold O atoms. The cell is one of 48 networks that were annealed by switching bonds under a model of springs, with six H atoms on chosen sorts of site. The learned potential PET-MAD relaxed the lowest, and r²SCAN chose among eight for a low energy, a clean gap, a small field in the channel and a usual density. The cell was aged until 47 anneals and pushes with PET-MAD proposed nothing that r²SCAN put 0.01 eV lower. r²SCAN then relaxed its atoms and its period. A real interface has many local structures, and this is only one.", "method": "XPS binding energies by ΔSCF in VASP 6.6.1, with plane waves to 420 eV and PAW potentials, in the screened hybrid HSE06, the meta-GGA r²SCAN and the GGA PBEsol, each self-consistent. A binding energy is the total energy with one core electron taken from one atom, less the ground state's, with the atoms held. The valence electrons relax about the hole. The hole is spherical and has no spin, and the other core electrons are frozen, so there are no multiplets, spin–orbit splittings, satellites or widths. The structures were relaxed beforehand in our DFT code's HSE06. The runs have the one k-point (¼, ¼, ¼). The electron leaves the cell, and the hole's periodic images are removed by this study's own solution of Komsa and Pasquarello's model, with the layers' calculated optical permittivities. That leaves a lone hole at its nearest interface, with the thick layer on each side going on for ever, and with any layer of under 8.5 Å between them as it is. No layer has free carriers. The defect has the lowest form that a search found near its site, from starts that were built by rule or proposed by learned potentials. It's named as it was built, and its bonds show what it became. Only a few of the added and near atoms have a hole. Most near ones were picked for a bond to an added atom or for the largest change of their potential in our DFT code, so they aren't typical. Each charge has the spin that a search for lower electronic states found in our DFT code, and keeps it with the hole. Of the charges that stayed at the defect, those given are up to three that HSE06 has lowest as the Fermi level crosses the gap of GaN, with the one at its top, and the neutral one of a bare O vacancy. None under −4 was tried, and those over +4 only for some impurities and added protons. The defect's own images are removed by that model too, with static permittivities, and its cell is lined up with the clean stack at the far atoms. The PAW files are Ga_d, H, N, O, S_GW and Si_GW. VASP's warning from BRMIX comes once, as a charged cell's run starts from neutral atoms' densities, and is harmless there. Where mixing didn't settle, a run went on by direct minimisation, and any error from FEXCP is that first try's.", "known_errors": "Against measurements, this study's HSE06 values (r²SCAN's at metals) were off on average by 0.32 eV (28.4%) in 55 shifts of atoms at interfaces or defects (with the right sign in 50 of the 51 of 0.3 eV or more), 0.33 eV (12.1%) in 16 shifts between layers (with the right sign in 16 of the 16 of 0.3 eV or more) and 0.42 eV (42% of a typical shift of 1 eV) in 38 lines counted from another element's or from a metal's Fermi level. Our marks are 25% with nine right signs in ten for each of the first two groups, and 0.5 eV for the third. By those, the first misses. Without GeO₂'s values, whose miss led us to change Ge's PAW file, the first group was 0.29 eV (26.6%) off, and the first misses. 49 more measured values have no calculated one. A measured peak's assignment to a bonding is itself often inferred, and some were measured on another shell, as Ga's and Ge's 3d. Of the shifts in the first two groups, Ga's 6 were 0.39 eV (55%) off, too small; O's 12 were 0.50 eV (32.1%) off. As a test of the frozen core, HSE06's shifts between gas molecules were set against all-electron ΔSCF in PySCF: S 2p was, on average over 2 shifts, 0.52 eV (7%) too large; Ga 2p was, on average over 2 shifts, 0.08 eV (5%) too large; O 1s was, on average over 15 shifts, 0.02 eV (1%) off. In r²SCAN, a cell of twice the area moved six shifts in three clean stacks by up to 0.04 eV (4% of a shift of 1 eV), and a 4 × 4 mesh of k-points by up to 0.01. A shift between two layers includes this model's interface dipole. Its error can only be judged from the band offsets, which have the functional's own error too. In our DFT code's HSE06 its barrier for holes from GaN into amorphous SiO₂, at its (0001) face, is 1.16 eV (53%) under the median of 4 laboratories' measurements, which span 1.4 eV. In our DFT code's HSE06 its barrier for holes from GaN into amorphous SiO₂, at its (000-1) face, is 1.60 eV (60%) under the median of 2 laboratories' measurements, which span 1.1 eV. Over this study's defects the size checks average 0.02, 0.03 and 0.07 eV at charges 0, ±1 and ±2 (about 9, 3 and 6% of the initial-state changes), though far-reaching forms have none. At ±3 and ±4, where few have one, the correction for the defect's images averages 0.4 eV (25%). No higher charge has one, so those are the least sure. ", "conventions": "A shift is positive where the binding energy is higher, and counts from a layer's mean line in the clean stack: Ga 2p from that of the GaN and O 1s from that of the amorphous SiO₂. A mean line is that of the layer's regular inner atoms, with their mean initial state and the mean screening of up to three of them. A shift's initial-state part is that of the core's Kohn–Sham level in the ground state, and its final-state part is the rest, which comes from how the hole is screened. Each binding energy is calculated as a difference from the same line in a gas, and put on an absolute scale by the measured S 2p₃/₂ at 170.2 eV in H₂S (as given in Jolly, Lawrence Berkeley Laboratory report LBL-2565, 1974) and O 1s at 539.9 eV in H₂O (as given in Huang, J. Chem. Theory Comput., 20, 7990, 2024). A shift uses no measured value. The valence edge of GaN is its bulk's, at the layer's middle in the clean stack, in each functional's own bands, and a crystal's includes spin–orbit coupling. Its distance from this cell's last filled level is our DFT code's, with r²SCAN's for PBEsol. A measurement from the Fermi level is higher by that level's height over the edge. An IAO charge is an atom's charge in our DFT code's intrinsic atomic orbitals, in HSE06, without the hole. Atoms keep their numbers in the clean stack. A depth counts from the plane that divides two layers, which an interface's own atoms can lie on either side of. Interface 1 is the Ga face, (0001), of GaN under SiO₂. Interface 2 is the N face, (000-1), of GaN under SiO₂. Added atoms follow the last. A change is an atom's binding energy with the defect, less its own in the clean stack. Places in Å count from the defect's centre, with z across the layers.", "mean_lines_of_the_clean_stack": [{"line": "Ga 2p", "layer": "GaN", "inner_atoms": 45, "of_which_a_hole_counts_in_the_mean": 1, "shift_eV": "the zero", "Ga 2p binding energy from the valence edge of GaN, less that of gaseous GaCl₃ from the vacuum, eV": {"HSE06": -11.11, "r²SCAN": -10.52, "PBEsol": -10.16}, "standard_deviation_of_their_initial_state_shifts_in_PBEsol_eV": 0.11, "slope_of_the_layer's_initial_state_shifts_along_z_in_PBEsol_eV_per_nm": -0.02, "part of the line that is screening by the other layers, in the continuum model, eV": 0.05}, {"line": "O 1s", "layer": "amorphous SiO₂", "inner_atoms": 36, "of_which_a_hole_counts_in_the_mean": 3, "shift_eV": "the zero", "O 1s binding energy from the valence edge of GaN, eV": {"HSE06": 529.62, "r²SCAN": 530.25, "PBEsol": 530.56}, "standard_deviation_of_their_initial_state_shifts_in_PBEsol_eV": 0.16, "slope_of_the_layer's_initial_state_shifts_along_z_in_PBEsol_eV_per_nm": 0.08, "part of the line that is screening by the other layers, in the continuum model, eV": -0.13}], "the_same_atoms_in_the_clean_stack": [{"atom": "Ga30", "place": "1.5 Å into the GaN from interface 2", "bonds_angstrom": {"N9": 1.91, "N45": 1.923, "N14": 1.926, "N15": 1.943}, "iao_charge": 0.87, "Ga 2p shift, eV": {"HSE06": 0.01, "r²SCAN": 0.02, "PBEsol": 0.02}, "parts_of_PBEsol's_shift_eV": {"initial_state": -0.11, "final_state": 0.13}}, {"atom": "O166", "place": "1.3 Å into the amorphous SiO₂ from interface 2", "bonds_angstrom": {"Si208": 1.596, "Ga165": 1.803}, "bond_angles_degrees": [120], "iao_charge": -0.87, "O 1s shift, eV": {"HSE06": -1.13, "r²SCAN": -1.14, "PBEsol": -1.05}, "parts_of_PBEsol's_shift_eV": {"initial_state": -0.15, "final_state": -0.9}}], "with_the_defect": [{"charge": "0", "net_spin_moment_mu_B": 0, "Fermi levels at which our DFT code's HSE06 has it lowest of the charges that stayed at the defect, in eV over the valence edge of GaN where that layer comes nearest, in a gap of 3.21 eV": [0.0, 3.21], "place": "0.4 Å into the GaN from interface 2", "new_bonds_angstrom": {"Ga22–S267": 2.23, "Ga29–S267": 2.22, "Ga30–S267": 2.24}, "atoms_with_a_hole": [{"atom": "S267", "which": "added", "place": "0.4 Å into the GaN from interface 2", "bonds_angstrom": {"Ga29": 2.221, "Ga22": 2.234, "Ga30": 2.245}, "bond_angles_degrees": [98, 102, 103], "iao_charge": -0.14, "S 2p₃/₂ binding energy from the valence edge of GaN, eV": {"HSE06": 160.07, "r²SCAN": 160.58, "PBEsol": 160.96}}, {"atom": "Ga30", "which": "bonded to the added S", "place": "1.5 Å into the GaN from interface 2", "bonds_angstrom": {"N9": 1.898, "N45": 1.911, "N14": 1.912, "S267": 2.245}, "iao_charge": 0.73, "Ga 2p shift, eV": {"HSE06": 0.05, "r²SCAN": 0.06, "PBEsol": 0.05}, "parts_of_PBEsol's_shift_eV": {"initial_state": 0.11, "final_state": -0.06}, "change_eV": {"HSE06": 0.04, "r²SCAN": 0.04, "PBEsol": 0.03}, "parts_of_PBEsol's_change_eV": {"initial_state": 0.21, "final_state": -0.18}}, {"atom": "O166", "which": "2.8 Å from the defect's centre", "place": "1.5 Å into the amorphous SiO₂ from interface 2", "bonds_angstrom": {"Si208": 1.586, "Ga165": 1.783}, "bond_angles_degrees": [123], "iao_charge": -0.87, "O 1s shift, eV": {"HSE06": -1.48, "r²SCAN": -1.49, "PBEsol": -1.38}, "parts_of_PBEsol's_shift_eV": {"initial_state": -0.48, "final_state": -0.9}, "change_eV": {"HSE06": -0.35, "r²SCAN": -0.35, "PBEsol": -0.33}, "parts_of_PBEsol's_change_eV": {"initial_state": -0.34, "final_state": 0.01}}], "near_atoms_angstrom": {"S267": [0.0, 0.0, 0.0], "Ga29": [-0.48, -1.96, 0.92], "Ga22": [1.94, 0.54, 0.97], "Ga30": [-1.33, 1.4, 1.15], "O166": [-1.44, 1.54, -1.87], "O164": [1.56, -1.6, -2.01], "O216": [2.33, 1.0, -1.7], "N14": [-3.02, 0.82, 0.48], "N6": [3.16, -0.75, 0.11], "Si208": [-2.81, 0.98, -1.31], "N9": [-0.85, 3.13, 0.52], "N3": [0.93, -3.13, 0.38], "N13": [-2.27, -2.38, 0.15], "N1": [2.26, 2.38, 0.48], "Si179": [2.76, -0.58, -1.79], "O255": [-2.91, -0.57, -1.67], "N44": [-0.45, -1.81, 2.89]}, "PBEsol's initial-state changes of the near atoms' lines, with no hole, eV": {"Ga29 2p": 0.18, "Ga22 2p": 0.2, "Ga30 2p": 0.21, "O166 1s": -0.34, "O164 1s": -0.08, "O216 1s": -0.15, "N14 1s": 0.01, "N6 1s": -0.08, "Si208 2p": -0.05, "N9 1s": 0.05, "N3 1s": -0.02, "N13 1s": -0.03, "N1 1s": 0.02, "Si179 2p": 0.08, "O255 1s": 0.0, "N44 1s": 0.11}}], "agreement_of_the_functionals_on_the_changes": {"margin": 0.1, "all methods": {"on_each_atom's_sign": {"agree": 1, "disagree": 0, "too_close_to_tell": 1}, "on_each_pair's_order": {"agree": 1, "disagree": 0}}, "r²SCAN against HSE06": {"on_each_atom's_sign": {"agree": 1, "disagree": 0, "too_close_to_tell": 1}, "on_each_pair's_order": {"agree": 1, "disagree": 0}, "mean_difference": 0.0, "mean_absolute_difference_as_percent_of_the_mean_size": 0.0, "mean_absolute_difference_in_changes_between_atoms_as_percent_of_their_mean_size": 0.0}, "PBEsol against HSE06": {"on_each_atom's_sign": {"agree": 1, "disagree": 0, "too_close_to_tell": 1}, "on_each_pair's_order": {"agree": 1, "disagree": 0}, "mean_difference": 0.005, "mean_absolute_difference_as_percent_of_the_mean_size": 7.7, "mean_absolute_difference_in_changes_between_atoms_as_percent_of_their_mean_size": 7.7}}, "median minutes for one hole on 32 CPUs, with each functional starting from the last one's orbitals": {"PBEsol": 5.8, "r²SCAN": 5.6, "HSE06": 48.6}, "run_times": ["single points of the ground state in VASP, in PBEsol, then r²SCAN, then HSE06, 2 runs (265 to 266 atoms): 4,044 to 4,218 s each on 32 vCPUs (Intel Xeon).", "single points with a core hole in VASP, in PBEsol, then r²SCAN, then HSE06, 9 runs (265 to 266 atoms): 2,601 to 7,308 s each on 32 vCPUs (AMD EPYC, Intel Xeon)."]}